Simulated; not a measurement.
{"formula": "La6NiZn5", "space_group": "Immm", "property": "plasma frequency and Fermi velocity", "method": {"name": "r²SCAN", "program": "The DFT code and BoltzTraP2 26.3.1", "known_error": "In our tests on 28 metals, its plasma frequencies missed the measured ones by 13% in the median and were mostly too high, most of all in the magnets Fe and FeSn, at 1.7 and 2.6 times the measured."}, "notes": ["BoltzTraP2 interpolated the bands from 2044 irreducible k-points. The sums over the Fermi surface are at 300 K, without spin–orbit coupling. The plasma frequency is Drude's, unscreened. All electrons are taken to have one mean free path λ, which isn't calculated. Correlations that make electrons heavier are left out."], "values": {"plasma_frequency_eV": 3.12, "rms_fermi_velocity_1e5_m_per_s": 3.91, "resistivity_times_mean_free_path_1e-16_ohm_m2": 22.4, "lowest_plasma_frequency_eV": 3.04, "highest_plasma_frequency_eV": 3.23, "resistivity_times_mean_free_path_along_best_axis_1e-16_ohm_m2": 20.1, "resistivity_times_mean_free_path_along_worst_axis_1e-16_ohm_m2": 24.5}, "structure": {"cell": {"a": 5.249, "b": 7.432, "c": 15.748}, "sites": [["La", "4g", 0, 0.2339, 0], ["La", "8l", 0, 0.2612, 0.3412], ["Ni", "2b", 0, 0.5, 0.5], ["Zn", "2c", 0.5, 0.5, 0], ["Zn", "4i", 0, 0, 0.1829], ["Zn", "4j", 0.5, 0, 0.3294]], "relaxed_in": "r²SCAN", "starting_structure": "a calculated one from the Alexandria database"}, "ground_state": {"method": "r²SCAN", "program": "dft", "energy_above_hull_meV_per_atom": 20, "magnetic_order": "none"}, "notes_on_the_results": {"notes": ["The plasma frequency is 3.23 eV along a, 3.09 along b and 3.04 along c, with a root mean square of 3.12. On their own k-mesh, these sums have 0.63 states per eV and atom at the Fermi level.", "The resistivity times λ is 20.1 × 10⁻¹⁶ Ω m² along a, 23.0 along b and 24.5 along c, with a harmonic mean of 22.4."]}, "run_times": {"this_property": ["r²SCAN single point with band energies, 10 runs (12 atoms, 144 k-points): from 13 s (bands at 50 k-points) to 58 s (bands at 1,022 k-points) on 16 vCPUs (AMD EPYC), summing to 6.2 min.", "BoltzTraP2, band interpolation and Boltzmann transport, 5 runs (12 atoms): from 4 s (8 bands, 50 irreducible k-points) to 24 s (9 bands, 2,044 irreducible k-points) on 4 vCPUs (Intel Xeon), summing to 42 s.", "Together these used 1.7 vCPU-hours."]}}